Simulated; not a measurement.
{"formula": "Sr2Rh4Sb3", "space_group": "Cmce", "property": "Bader charges", "method": {"name": "r²SCAN, with Bader's analysis of the density", "program": "our DFT code", "known_error": "In our tests on over 100 crystals, our DFT code's and VASP's mean charges of an element differed by 0.01 e in the median, and by about 0.3 e at most, in perchlorates, where our DFT code's match a calculation with all the electrons."}, "notes": ["Sites are numbered by element in the order of the structure's list, and are given only where an element's atoms differ by 0.05 e or more.", "A Bader charge is not an oxidation state: in a salt it's usually smaller, and in an alloy it also counts how the atoms share the space.", "Our own script averages the atoms' charges, and gives any maximum of the density on a bond between two like atoms of a non-metal or metalloid to those atoms.", "Electrons between the atoms, as in an electride, count as an atom's unless the density has a maximum there.", "The values leave out spin–orbit coupling."], "structure": {"cell": {"a": 6.21, "b": 15.984, "c": 7.503}, "sites": [["Sr", "8f", 0, 0.1004, 0.4166], ["Rh", "8e", 0.25, 0.4266, 0.25], ["Rh", "8f", 0, 0.1764, 0.0137], ["Sb", "4a", 0, 0, 0], ["Sb", "8e", 0.25, 0.2631, 0.25]], "relaxed_in": "r²SCAN", "starting_structure": "a calculated one from the Alexandria database"}, "values": {"mean_charges_e": {"Sr": 1.33, "Rh": -0.69, "Sb": 0.04}, "charges_of_unlike_sites_e": {"Sb1": -0.16, "Sb2": 0.13}, "mean_basin_volumes_Å3": {"Sr": 17.5, "Rh": 20.9, "Sb": 22.5}}, "ground_state": {"method": "r²SCAN", "program": "our DFT code", "energy_above_hull_meV_per_atom": 71, "magnetic_order": "none"}, "run_times": {"this_property": ["Our DFT code, r²SCAN single point with Bader charges (18 atoms, 240 k-points): 44 s on 16 vCPUs (Intel Xeon)."]}}